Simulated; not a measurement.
{"title": "On amorphous SiO₂ with 1.4 free OH per nm², one Si atom takes 4 OiPr", "sort": "removal by an acid", "process": "A model of a step in thermal atomic layer etching. Materials and reagents are varied systematically, so this pair needn't be a known or workable etch.", "surface": "amorphous SiO₂ with 1.4 free OH per nm². The reacting atom is one of the top Si atoms, chosen for its low coordination. It starts with 4 O as neighbours.", "notation": "Each energy is that of its equation's right side less the left, so it's negative where energy is released. What isn't in square brackets is a gas. OiPr is isopropoxide.", "series": [{"series": "On oxides, a metal atom takes 4 OiPr", "what_changes": "the surface", "here": "amorphous SiO₂ with 1.4 free OH per nm²"}, {"series": "On amorphous SiO₂ with 1.4 free OH per nm², one Si atom takes 4 of an anionic ligand", "what_changes": "the ligand", "here": "OiPr"}, {"series": "On amorphous SiO₂ with 1.4 free OH per nm², one Si atom takes one OiPr after another", "what_changes": "their number", "here": 4}, {"series": "On oxides, a metal atom takes as many OiPr as its valence", "what_changes": "the surface", "here": "amorphous SiO₂ with 1.4 free OH per nm²"}], "method": {"slab": "The slab was cut from a glass that the learned potential PET-MAD-S 1.6 quenched from the melt, and that r²SCAN+rVV10 relaxed to zero stress. Its lower part is held, and the cut bonds there are capped with H or OH. That potential chose which silanols to condense, and annealed the top, and r²SCAN+rVV10 then chose among several forms. For this record DFT relaxed all but the 34 held atoms of the slab's 95 (Si₂₉H₈O₅₈), in a periodic cell of 12.05 by 12.04 Å at 91° (1.45 nm²) that is 30 Å high.", "dft": "Plane-wave PAW DFT in our DFT code, with a cutoff of 570 eV (around which the plane waves fade out), the Γ point alone, Gaussian smearing of 0.02 eV and a dipole correction. Each gas is one molecule in a box, at the same cutoff. Structures were converged on r²SCAN+rVV10's own forces, to 0.03 eV/Å unless a doubt says otherwise, by our optimiser, in which a learned potential only chooses the next point. Each energy is then a single point with a search for lower electronic states, magnetic ones included. The values in HSE06-D3(BJ), rev-vdW-DF2, RPBE and ωB97M-V are such single points on r²SCAN+rVV10's structures, and not those methods' own minima or saddles. RPBE has no dispersion term, so can put a state that dispersion binds, as it does a large adsorbed molecule, far too high.", "search": "Each changed surface was searched with the potential PET-MAD-S 1.6, learned from r²SCAN without spin, with D3(BJ) added, in 528 to 576 relaxations from random starts, short hot dynamics, ligands placed anew, hops of anions and hops of protons. Only forms in which every ligand is whole and bonded to the reacting atom, and no other metal atom has moved by over 1.6 Å, were counted. None was counted in which a bridge between two other Si has opened. Those counts include a deeper search, from new starts and with more moves of anions, for the surface with 3 OiPr on its Si atom and 3 H on its O atoms, the surface with 4 OiPr on its Si atom and 4 H on its O atoms and the surface without its Si atom and with 4 H in its place. The vacancy was also searched without the limit on moves, which found nothing over 0.1 eV below the given form. More starts were then made from these states' forms and their relatives' (with other ligands, or more or fewer, on this slab or a like one), and most were first relaxed and ranked with a second learned potential. Such a start led DFT to the given form of [the surface with 3 OiPr on its Si atom and 3 H on its O atoms], [the surface with 4 OiPr on its Si atom and 4 H on its O atoms] and [the surface without its Si atom and with 4 H in its place]. This record's counts and times leave out that ranking, and the starts that weren't kept. Molecules' shapes and spins were searched with the learned potential OrbMol-v2. DFT relaxed the lowest one or few of each, and its own lowest is given. A lower form may exist."}, "known_errors": ["This sort missed our check against whether acetylacetone etches oxide powders continuously, a little or not at all, which tests only an order. Over 9 cases, the energy of an atom's whole removal from one flat face in r²SCAN+rVV10 put 7 of 20 like pairs (35%) in the measured order, where the mark was 75% and chance gives 50%. So these energies alone don't tell which oxides an acid etches. No other acid was tested. Split afterwards, 4 of 6 pairs of one valence were right, but only 3 of the other 14. The likely reason is that these energies lack the entropy of the gas that is used up, and so favour a metal that takes more ligands.", "A search with twice the effort and another seed led DFT to a form of one of the changed surfaces over 0.1 eV lower in 11 of 46 repeated cases (by up to 1.33 eV). Those repeats were made without any deeper search. On halides, slabs with 1.5 to 2.1 times the atoms changed 12 cases' energies by 0.076 eV on average (2.1% of their mean size), and by at most 0.22. VASP, on the same structures and where it found the same total moments, changed 26 cases' energies by 0.035 eV on average (1.3% of their mean size), and by at most 0.18. A finer k-mesh changed 24 cases' energies by 0.007 eV on average (0.2% of their mean size), and by at most 0.08.", "With two or more ligands on the atom, one search alone can miss a far lower form. ", "Molecules and crystals passed our check of the changes between like cases, against measured or tabulated enthalpies, which include the vibrations that these energies lack. r²SCAN+rVV10's mean errors, with their shares of the enthalpies' mean size, were 0.17 eV (5%) for 19 sublimations of halides, 0.10 eV (9%) for 13 gaseous dimers and adducts, 0.31 eV (33%) for 9 gas reactions that each exchange two to four F for Cl (half of it from InF₃ alone) and 0.33 eV (35%) for 4 reactions that form gaseous acetylacetonates. In the first two groups its values mostly lie above the enthalpies. On r²SCAN+rVV10's structures the four shares were 4, 8, 50 and 52% in HSE06-D3(BJ); 11, 10, 39 and 46% in rev-vdW-DF2; 43, 42, 41 and 53% in RPBE; 4, 5, 35 and 24% in ωB97M-V.", "Energies are electronic ones, extrapolated to no smearing, with no zero-point, thermal or entropy terms and no spin–orbit coupling. They hold for this slab and coverage, and the slab's size wasn't varied for this case.", "These are differences between minima. No barrier was calculated, nor any decomposition of the ligands, and each gas is the one written molecule, though some would condense or form larger ones."], "doubts": ["This is one patch of 1.5 nm² of one glass, whose sites differ from each other and from other patches'. It has strained small rings, and hollows about 5 Å deep. Its two silanols are a vicinal pair, with no hydrogen bond. One top Si is strongly flattened, and may be unusually reactive.", "The reacting Si is in a strained three-membered ring, so it's probably more reactive than most of a silica surface."], "values": [{"quantity": "energy to take up the last ligand from its acid", "definition": "[the surface with 3 OiPr on its Si atom and 3 H on its O atoms] + iPrOH → [the surface with 4 OiPr on its Si atom and 4 H on its O atoms]", "eV": {"r²SCAN+rVV10": -0.56, "HSE06-D3(BJ)": -0.55, "rev-vdW-DF2": -0.51, "RPBE": 0.24, "ωB97M-V": -0.58}, "agreement": "The 4 methods with dispersion agree on the sign, and span 0.07 eV, or 12% of r²SCAN+rVV10's value. RPBE, without dispersion, has the opposite sign to r²SCAN+rVV10."}, {"quantity": "energy for the atom to leave with its ligands", "definition": "[the surface with 4 OiPr on its Si atom and 4 H on its O atoms] → [the surface without its Si atom and with 4 H in its place] + Si(OiPr)₄", "eV": {"r²SCAN+rVV10": 1.6, "HSE06-D3(BJ)": 1.64, "rev-vdW-DF2": 1.41, "RPBE": -0.62, "ωB97M-V": 1.67}, "agreement": "The 4 methods with dispersion agree on the sign, and span 0.26 eV, or 16% of r²SCAN+rVV10's value. RPBE, without dispersion, has the opposite sign to r²SCAN+rVV10."}, {"quantity": "energy of the whole removal from this site", "definition": "[the starting surface] + 4 iPrOH → [the surface without its Si atom and with 4 H in its place] + Si(OiPr)₄", "eV": {"r²SCAN+rVV10": -3.09, "HSE06-D3(BJ)": -2.95, "rev-vdW-DF2": -2.8, "RPBE": -1.75, "ωB97M-V": -3.01}, "agreement": "The 4 methods with dispersion agree on the sign, and span 0.29 eV, or 9% of r²SCAN+rVV10's value. RPBE, without dispersion, has the same sign as r²SCAN+rVV10."}], "notes": ["With 3 OiPr, 1 proton lies under the surface, and no way there was calculated. So that state's energy isn't that of binding on top.", "With 3 OiPr, 1 of the surface's own O has changed site. That state's energy includes this, on which the methods can differ much.", "With 3 OiPr, the Si atom has moved 2.2 Å from its site, and is already partly removed.", "In the search for the surface with 4 OiPr on its Si atom and 4 H on its O atoms, the learned potential met a form 0.22 eV below the given one, in which a bridge between two other Si had opened, and which DFT didn't calculate. That form was passed over, so the state may be metastable.", "With 4 OiPr, 1 of the surface's own O has changed site. That state's energy includes this, on which the methods can differ much.", "With 4 OiPr, the Si atom has moved 4.7 Å from its site, and is already partly removed.", "In the search for the surface without its Si atom and with 4 H in its place, the learned potential met a form 1.10 eV below the given one, in which a bridge between two other Si had opened, and which DFT didn't calculate. That form was passed over, so the state may be metastable.", "Around the vacancy, 1 proton lies under the surface, and no way there was calculated. So that state's energy isn't that of binding on top.", "Around the vacancy, 1 of the surface's own O has changed site. That state's energy includes this, on which the methods can differ much."], "states": {"about": "All of these are r²SCAN+rVV10's, unless a key names another method. An atom's number is its place in the cell, and a bonded neighbour is any atom within about 1.3 times the sum of the covalent radii. A slab's gap and edges are those of the whole thin slab at its k-points, surface states and underside included, so they aren't the material's own. Where a molecule has no bound empty level, its LUMO is a state of its box. The dipole is the whole cell's, and is positive where its positive end is on top. Numbers differ from state to state. Positions are those of the reacting atom, its ligands and their bonded neighbours, or of the atoms around a vacancy, with the vacuum along +z.", "each": [{"state": "the starting surface", "formula": "Si₂₉H₈O₅₈", "bonded_neighbours_Å": {"Si79": "O94 1.62, O70 1.62, O68 1.65, O80 1.67"}, "bonds_that_tie_it_to_the_surface_Å": {"Si79": [1.62, 1.65, 1.67]}, "bader_charges_e": {"Si79": 3.34}, "gap_eV": {"r²SCAN+rVV10": 5.78, "HSE06-D3(BJ)": 6.88}, "band_edges_from_the_vacuum_eV": {"r²SCAN+rVV10": {"highest_filled": -7.85, "lowest_empty": -2.07}, "HSE06-D3(BJ)": {"highest_filled": -8.77, "lowest_empty": -1.89}}, "dipole_e_Å": -0.31, "positions_Å": "O68 11.74 6.12 13.35; O70 9.80 6.16 15.10; Si79 11.40 6.35 14.95; O80 12.15 7.78 15.38; O94 12.05 5.18 15.87"}, {"state": "the surface with 3 OiPr on its Si atom and 3 H on its O atoms", "formula": "Si₂₉C₉H₃₂O₆₁", "other_starts_relaxed_by_dft_lie_higher_by_eV": [0.48, 0.57, 0.91], "bonded_neighbours_Å": {"Si79": "O99 1.61, O70 1.61, O121 1.64, O110 1.67", "H96": "O94 1.02", "H97": "O94 0.97", "H98": "O68 0.96"}, "bonds_that_tie_it_to_the_surface_Å": {"Si79": [1.61]}, "ligands'_bonds_to_metal_atoms_Å": ["OiPr: O99–Si79 1.61", "OiPr: O110–Si79 1.67", "OiPr: O121–Si79 1.64"], "rise_from_its_starting_place_Å": 1.18, "bader_charges_e": {"Si79": 3.33, "O99": -1.42, "O110": -1.4, "O121": -1.41, "sum over the ligands": -2.43}, "gap_eV": {"r²SCAN+rVV10": 5.67, "HSE06-D3(BJ)": 6.71}, "dipole_e_Å": 0.5}, {"state": "the surface with 4 OiPr on its Si atom and 4 H on its O atoms", "formula": "Si₂₉C₁₂H₄₀O₆₂", "other_starts_relaxed_by_dft_lie_higher_by_eV": [0.69, 0.72, 0.82], "bonded_neighbours_Å": {"Si79": "O133 1.60, O111 1.62, O100 1.64, O122 1.65", "H96": "O68 0.96", "H97": "O94 1.00", "H98": "O91 0.96", "H99": "O94 1.00"}, "bonds_that_tie_it_to_the_surface_Å": {"Si79": "none"}, "ligands'_bonds_to_metal_atoms_Å": ["OiPr: O100–Si79 1.64", "OiPr: O111–Si79 1.62", "OiPr: O122–Si79 1.65", "OiPr: O133–Si79 1.60"], "rise_from_its_starting_place_Å": 2.15, "bader_charges_e": {"Si79": 3.32, "O100": -1.42, "O111": -1.42, "O122": -1.41, "O133": -1.44, "sum over the ligands": -3.23}, "gap_eV": {"r²SCAN+rVV10": 5.59, "HSE06-D3(BJ)": 6.61}, "band_edges_from_the_vacuum_eV": {"r²SCAN+rVV10": {"highest_filled": -6.55, "lowest_empty": -0.96}, "HSE06-D3(BJ)": {"highest_filled": -7.36, "lowest_empty": -0.75}}, "dipole_e_Å": 0.35, "positions_Å": "O68 11.39 6.07 12.67; Si79 12.66 2.32 17.10; O91 7.03 6.62 15.63; O94 10.00 0.60 16.03; H96 10.84 6.83 12.43; H97 10.96 0.34 16.17; H98 6.92 7.55 15.40; H99 10.02 1.53 16.39; O100 12.43 0.72 16.82; C101 13.31 -0.42 17.02; C102 12.88 -1.16 18.27; C103 14.76 0.00 17.04; H104 13.13 -1.06 16.15; H105 13.45 -2.08 18.37; H106 13.03 -0.54 19.15; H107 11.82 -1.43 18.21; H108 14.98 0.65 17.89; H109 15.39 -0.89 17.12; H110 15.03 0.52 16.12; O111 13.27 2.65 18.57; C112 12.67 2.35 19.84; C113 13.76 1.81 20.75; C114 12.04 3.61 20.39; H115 11.90 1.58 19.70; H116 14.23 0.93 20.32; H117 14.53 2.58 20.89; H118 13.35 1.55 21.73; H119 12.80 4.38 20.52; H120 11.26 3.98 19.72; H121 11.58 3.41 21.37; O122 11.09 2.80 16.98; C123 10.67 4.19 16.89; C124 10.64 4.62 15.44; C125 9.32 4.30 17.57; H126 11.42 4.78 17.45; H127 10.37 5.68 15.36; H128 9.90 4.04 14.89; H129 11.61 4.46 14.97; H130 8.60 3.66 17.06; H131 8.95 5.32 17.51; H132 9.38 4.01 18.62; O133 13.62 2.97 16.00; C134 14.68 3.96 16.03; C135 14.18 5.26 16.61; C136 15.89 3.43 16.78; H137 14.94 4.11 14.98; H138 14.94 6.04 16.50; H139 13.95 5.15 17.68; H140 13.28 5.59 16.08; H141 15.65 3.25 17.82; H142 16.69 4.17 16.72; H143 16.26 2.51 16.33"}, {"state": "iPrOH", "formula": "C₃H₈O", "bonded_neighbours_Å": {"H1": "O2 0.96"}, "bader_charges_e": {"H1": 0.55, "O2": -1.11}}, {"state": "the surface without its Si atom and with 4 H in its place", "formula": "Si₂₈H₁₂O₅₈", "other_starts_relaxed_by_dft_lie_higher_by_eV": [0.37, 0.4, 0.44], "bonded_neighbours_Å": {"H95": "O70 0.97", "H96": "O93 0.97", "H97": "O79 0.96", "H98": "O68 0.97", "O68": "H98 0.97, Si62 1.63", "O70": "H95 0.97, Si72 1.62", "O79": "H97 0.96, Si75 1.62", "O93": "H96 0.97, H94 0.97, Si71 1.85", "Si71": "O65 1.69, O89 1.72, O78 1.73, O66 1.73, O93 1.85"}, "gap_eV": {"r²SCAN+rVV10": 5.6, "HSE06-D3(BJ)": 6.57}, "dipole_e_Å": -0.07, "positions_Å": "O68 11.41 6.08 12.82; O70 9.55 5.21 15.02; Si71 9.32 0.53 14.33; O79 12.88 -3.56 16.13; O93 10.07 0.51 16.02; H95 10.16 5.38 14.28; H96 10.93 0.07 16.06; H97 12.33 -4.32 16.30; H98 10.89 6.81 12.45"}, {"state": "Si(OiPr)₄", "formula": "SiC₁₂H₂₈O₄", "other_starts_relaxed_by_dft_lie_higher_by_eV": [0.08], "bonded_neighbours_Å": {"Si1": "O24 1.63, O13 1.63, O2 1.63, O35 1.63"}, "bader_charges_e": {"Si1": 3.32, "O2": -1.41, "O13": -1.41, "O24": -1.41, "O35": -1.41}, "homo_lumo_gap_eV": {"r²SCAN+rVV10": 6.57, "HSE06-D3(BJ)": 7.09}, "positions_Å": "Si1 9.73 10.39 10.70; O2 8.31 10.39 11.50; C3 8.20 9.94 12.86; C4 7.62 8.54 12.88; C5 7.34 10.94 13.61; H6 9.20 9.92 13.31; H7 6.63 8.55 12.42; H8 8.26 7.86 12.32; H9 7.53 8.17 13.90; H10 6.35 10.99 13.15; H11 7.23 10.65 14.66; H12 7.78 11.94 13.57; O13 10.36 8.90 10.84; C14 11.67 8.57 10.34; C15 12.64 8.54 11.50; C16 11.57 7.25 9.62; H17 11.98 9.35 9.63; H18 13.65 8.30 11.16; H19 12.33 7.78 12.22; H20 12.67 9.51 12.00; H21 11.24 6.47 10.31; H22 12.54 6.96 9.21; H23 10.86 7.31 8.80; O24 9.42 10.83 9.17; C25 8.42 10.17 8.37; C26 9.02 9.94 6.99; C27 7.18 11.04 8.33; H28 8.18 9.21 8.82; H29 9.92 9.32 7.06; H30 9.30 10.89 6.54; H31 8.30 9.44 6.34; H32 7.42 12.01 7.89; H33 6.80 11.19 9.34; H34 6.40 10.56 7.73; O35 10.81 11.44 11.31; C36 10.61 12.86 11.24; C37 11.45 13.42 10.11; C38 10.99 13.44 12.59; H39 9.55 13.06 11.04; H40 12.51 13.21 10.29; H41 11.16 12.97 9.17; H42 11.32 14.50 10.04; H43 10.37 13.00 13.38; H44 10.85 14.52 12.60; H45 12.03 13.22 12.81"}]}, "run_times": ["r²SCAN+rVV10 relaxation in our DFT code, with the learned potential PET-MAD choosing the steps, 17 runs (95 to 143 atoms): 63 to 222 s each on 16 vCPUs (AMD EPYC, AMD EPYC 9755, Intel Xeon).", "r²SCAN+rVV10 single point in our DFT code, with a search for lower electronic states, 17 runs (95 to 143 atoms): 52 to 216 s each on 16 vCPUs (AMD EPYC, AMD EPYC 9755, Intel Xeon, Intel Xeon 6975P-C).", "search for low forms with the learned potential PET-MAD and D3(BJ), 12 runs (95 to 143 atoms): 2,019 to 6,463 s each on 16 vCPUs (AMD EPYC, Intel Xeon).", "rev-vdW-DF2 single point in our DFT code, with a search for lower electronic states, 5 runs (95 to 143 atoms): 48 to 93 s each on 16 vCPUs (AMD EPYC, AMD EPYC 9755, Intel Xeon 6975P-C).", "RPBE single point in our DFT code, with a search for lower electronic states, 5 runs (95 to 143 atoms): 34 to 73 s each on 16 vCPUs (AMD EPYC, AMD EPYC 9755, Intel Xeon 6975P-C).", "HSE06-D3(BJ) single point in our DFT code, with a search for lower electronic states (95 atoms): 17 s on one H200.", "ωB97M-V single point in our DFT code, with a search for lower electronic states (95 atoms): 24 s on one H200.", "HSE06-D3(BJ) single point in our DFT code, with a search for lower electronic states, 4 runs (98 to 143 atoms): 13 to 21 s each on one H100.", "ωB97M-V single point in our DFT code, with a search for lower electronic states, 4 runs (98 to 143 atoms): 25 to 31 s each on one H100.", "search for a molecule's low forms with the learned potential OrbMol-v2, 2 runs (12 to 45 atoms): 19 to 350 s each on 8 vCPUs (AMD EPYC).", "r²SCAN+rVV10 relaxation of a molecule in our DFT code, with the learned potential OrbMol-v2 choosing the steps, 3 runs (12 to 45 atoms): 18 to 87 s each on 16 vCPUs (AMD EPYC).", "r²SCAN+rVV10 single point of a molecule in our DFT code, with a search for lower electronic states (12 atoms): 40 s on 8 vCPUs (AMD EPYC).", "rev-vdW-DF2 single point of a molecule in our DFT code, with a search for lower electronic states (12 atoms): 24 s on 8 vCPUs (AMD EPYC).", "RPBE single point of a molecule in our DFT code, with a search for lower electronic states (12 atoms): 14 s on 8 vCPUs (AMD EPYC).", "HSE06-D3(BJ) single point of a molecule in our DFT code, with a search for lower electronic states (12 atoms): 32 s on 8 vCPUs (AMD EPYC).", "a run of our DFT code that needed more memory (12 atoms): 41 s on 8 vCPUs (AMD EPYC).", "ωB97M-V single point of a molecule in our DFT code, with a search for lower electronic states (12 atoms): 16 s on one H200.", "r²SCAN+rVV10 single point of a molecule in our DFT code, with a search for lower electronic states, 2 runs (45 atoms): 89 to 160 s each on 16 vCPUs (Intel Xeon).", "rev-vdW-DF2 single point of a molecule in our DFT code, with a search for lower electronic states (45 atoms): 58 s on 16 vCPUs (AMD EPYC).", "RPBE single point of a molecule in our DFT code, with a search for lower electronic states (45 atoms): 41 s on 16 vCPUs (AMD EPYC).", "HSE06-D3(BJ) single point of a molecule in our DFT code, with a search for lower electronic states (45 atoms): 14 s on one H100.", "ωB97M-V single point of a molecule in our DFT code, with a search for lower electronic states (45 atoms): 29 s on one H100."]}